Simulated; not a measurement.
{"formula": "MgZnSi", "space_group": "Pnma", "property": "band gap", "method": {"name": "HSE06, without phonons or spin–orbit coupling", "program": "dft", "known_error": "In our tests HSE06 closed several narrow gaps, of up to 0.3 eV, and an optical one of 0.75 eV. A zero can also be false where the real crystal has a lower symmetry."}, "values": {"band_gap_eV": 0.0}, "structure": {"cell": {"a": 6.833, "b": 4.012, "c": 7.39}, "sites": [["Mg", "4c", 0.0285, 0.25, 0.1728], ["Zn", "4c", 0.1375, 0.25, 0.5609], ["Si", "4c", 0.2606, 0.25, 0.878]], "relaxed_in": "r²SCAN", "starting_structure": "a calculated one from the Alexandria database"}, "ground_state": {"method": "r²SCAN", "program": "dft", "energy_above_hull_meV_per_atom": 72, "band_gap_eV": 0.0, "magnetic_order": "none"}, "run_times": {"this_property": ["HSE06 single point with band energies (12 atoms, 72 k-points, bands at 6 k-points): 21 s on 16 vCPUs (AMD EPYC)."]}}